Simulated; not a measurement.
{"material": "amorphous SiO₂/largely crystalline HfO₂ with an oxide layer of 75% Yb and 25% Ta", "family": "dipole layers between amorphous silica and largely crystalline hafnia", "design": {"dopant": "Yb", "codopant": "Ta", "share": 25}, "added_cations_1e14_per_cm2": {"Ta": 1.81, "Yb": 5.44}, "method": "Learned potentials made this structure. NEP89 quenched the two films, and PET-MAD relaxed them, and then, with every mass set to 25 u, melted the middle of the stack at 5000 K, held it at 3200 K for 4.5 ps, cooled it to 1400 K in 9 ps and then to 100 K, and relaxed it. r²SCAN in VASP at 420 eV (PAW, Γ point, dipole correction) then relaxed it for up to 12 steps, towards 0.12 eV/Å. Atoms tagged 0 stayed where the potentials put them, and those tagged 2 moved as one body. A threshold shift is the vacuum step of a blank, which is the same stack with a layer of HfO₂, less this stack's. The learned potential is poor for open 4f shells, so it melted Lu in place of Yb, and only the DFT relaxation tells the two apart. There Yb is trivalent, with its 4f electrons held in the core, so their levels are left out of the gap. Our DFT code has no PAW file of Eu, Gd or Yb with 4f in the core, so VASP calculated these cells. The undoped ones are our DFT code's.", "check_against_measurements": "This method missed its check: for six elements, differences between mean shifts were 0.32 V off, where 0.25 was allowed and predicting no change gives 0.44. That supports a large change's direction, and not its size. The other quantities are unchecked. No measured shift was compared for Yb.", "limits": "There is no silicon channel, gate metal or fixed charge, and the layer was put at the interface by hand. The potentials have no explicit long-range electrostatics. PET-MAD's energies favour large dipoles more than r²SCAN's do, so it probably exaggerates differences between layers. The slab's free faces can set its gap. The melt's height is fixed by an assumed volume for each oxide, which the added thickness mostly repeats.", "note": "This is one small glass. Its step scatters from glass to glass by 0.6 to 1.2 V, depending on the layer, so only the mean of many is a prediction. A state's shares are of its weight inside VASP's PAW spheres, and another division would give other shares.", "zero_of_the_shifts": "The blank only adds HfO₂ to HfO₂, which should shift nothing, yet its vacuum step lies 0.26 ± 0.05 V from that of the stack with no layer, for an unknown cause. So the zero of these shifts is unsure by about that much, and those from the blank were mostly more negative than the measured ones.", "threshold_shift_of_all_cells_V": {"mean": 0.003, "standard_error": 0.075, "cells": 128, "mean_from_the_stack_with_no_layer": 0.268}, "r2SCAN": {"vacuum_step_hafnia_less_silica_eV": -2.683, "slab_gap_eV": 3.431, "highest_filled_state_shares": {"Si": 0.0, "O": 0.9, "Hf": 0.0, "Yb": 0.09, "Ta": 0.0}, "lowest_empty_state_shares": {"Si": 0.0, "O": 0.14, "Hf": 0.84, "Yb": 0.0, "Ta": 0.02}, "threshold_shift_V": 0.378, "largest_force_left_eV_per_angstrom": 0.265, "dopants": {"Ta": {"effective_coordination_number": 4.98, "oxygen_bond_angstrom": 1.959, "share_of_its_oxygens_on_Si": 0.27, "share_of_its_oxygens_on_Hf": 0.64}, "Yb": {"effective_coordination_number": 4.94, "oxygen_bond_angstrom": 2.175, "share_of_its_oxygens_on_Si": 0.5, "share_of_its_oxygens_on_Hf": 0.46}}, "Si_O_Si_bridges": 40, "oxygens_on_one_Si": 16, "O_O_bonds": 0}, "structure_from_the_learned_potentials": {"cell_angstrom": [10.5, 10.5, 29.0], "elements": "Si O Si Si Si O O Si O O Si O O O O O Si O Si O O O O Si O Si Si O O O O Si O O O Si Si Si O O O Si Si Si Si O Si O O O O O O Si O O Si O O O O O O O O O Si O O Si O O Hf Hf O O O O Hf O Hf O O O O O O O Hf O O O O Hf Hf O O O Hf Hf O O Hf Hf O O O Hf O O O O O O O Hf Hf O Hf O O O O O O O O Hf O Hf O Hf Hf O O Hf O Hf O Hf O Hf Hf O Yb O O O Ta Yb Yb Yb O Yb Ta O O Yb O O O O O O O O", "tags": "0001010000011000011101010110001101000011101101101010110000110100111010112122212111221112112122221221222122112211222122111122111212112112212211111111111111111111111111", "positions_angstrom": [[4.517, 4.554, 6.026], [3.075, 4.313, 6.72], [4.161, 9.939, 6.044], [5.608, 9.262, 12.184], [8.043, 7.101, 6.109], [4.025, 0.908, 10.1], [4.951, 3.144, 5.37], [3.866, 0.668, 8.524], [1.1, 3.578, 8.386], [8.564, 9.489, 8.475], [5.426, 1.963, 6.387], [10.236, 7.382, 9.357], [3.512, 0.169, 15.95], [9.339, 2.092, 8.115], [1.422, 2.11, 6.279], [8.844, 5.83, 5.513], [1.598, 0.598, 6.86], [3.965, 1.762, 12.531], [3.023, 1.296, 11.328], [6.751, 8.482, 13.031], [9.036, 8.365, 6.171], [3.194, 7.021, 10.065], [6.899, 2.22, 6.952], [8.11, 7.75, 12.529], [2.257, 0.732, 8.338], [4.713, 6.916, 10.578], [9.361, 8.682, 9.713], [7.51, 6.721, 7.607], [4.508, 1.939, 7.741], [8.569, 0.456, 6.218], [6.067, 0.299, 11.952], [5.607, 1.622, 12.825], [5.689, 4.797, 7.133], [3.62, 5.366, 16.748], [2.621, 10.382, 5.824], [6.006, 6.187, 7.905], [9.541, 4.578, 6.228], [8.461, 1.982, 6.733], [9.146, 1.56, 14.606], [5.7, 6.177, 9.47], [1.269, 8.832, 14.674], [9.264, 9.726, 7.008], [3.886, 4.366, 15.477], [0.314, 7.847, 13.796], [1.624, 3.633, 6.833], [10.279, 0.253, 12.616], [10.435, 1.48, 13.63], [5.227, 0.574, 5.572], [5.302, 8.445, 10.819], [0.638, 4.596, 5.969], [5.354, 5.072, 15.018], [5.017, 7.252, 7.185], [10.458, 2.967, 12.851], [0.704, 9.85, 11.648], [9.304, 4.631, 7.862], [4.519, 5.859, 5.035], [5.155, 7.275, 5.558], [0.322, 10.137, 7.052], [4.265, 9.251, 13.108], [2.192, 10.43, 11.658], [6.736, 7.377, 5.174], [7.936, 6.159, 12.581], [4.384, 8.617, 5.137], [4.37, 9.854, 7.683], [8.434, 8.359, 11.024], [9.934, 3.409, 10.339], [0.666, 3.446, 11.408], [8.979, 3.137, 5.711], [10.497, 9.789, 10.222], [10.008, 3.449, 8.747], [1.862, 2.413, 11.05], [4.859, 6.037, 11.913], [3.718, 2.942, 22.444], [1.926, 6.483, 19.81], [8.962, 1.531, 21.959], [3.72, 1.57, 23.919], [1.971, 4.06, 22.142], [9.263, 8.24, 13.605], [0.22, 2.946, 22.44], [5.773, 5.192, 18.003], [5.52, 1.186, 19.844], [1.846, 5.0, 18.39], [5.467, 1.532, 21.958], [3.716, 6.83, 23.89], [7.151, 7.876, 20.142], [0.268, 7.95, 20.256], [7.362, 0.121, 19.653], [1.974, 9.317, 22.13], [5.563, 6.468, 19.861], [5.444, 2.593, 18.42], [7.219, 4.39, 23.963], [0.263, 2.675, 20.262], [3.715, 4.388, 23.965], [0.222, 8.2, 22.411], [5.467, 5.538, 23.528], [8.967, 4.057, 22.148], [9.127, 8.118, 18.282], [3.725, 9.626, 23.949], [8.972, 0.276, 23.536], [0.342, 9.173, 18.52], [5.467, 4.058, 22.153], [0.221, 4.39, 23.957], [7.222, 8.197, 22.415], [3.665, 3.943, 18.414], [0.218, 6.83, 23.882], [5.464, 6.785, 21.936], [3.664, 2.673, 20.271], [8.949, 6.577, 19.747], [5.476, 9.315, 22.133], [1.971, 6.79, 21.932], [2.045, 2.546, 18.294], [7.361, 2.884, 16.59], [7.216, 1.572, 23.92], [0.223, 9.628, 23.949], [0.221, 1.571, 23.91], [8.967, 1.232, 19.983], [3.723, 8.198, 22.412], [7.216, 6.83, 23.891], [7.278, 3.832, 18.533], [3.711, 7.917, 20.309], [0.13, 5.444, 20.048], [7.247, 2.632, 20.287], [8.963, 6.786, 21.933], [7.226, 9.627, 23.954], [7.241, 5.329, 20.059], [6.985, 7.393, 16.403], [0.142, 0.102, 19.932], [1.97, 5.538, 23.521], [5.773, 1.301, 14.388], [7.216, 2.944, 22.446], [1.293, 1.529, 14.452], [3.24, 9.198, 14.717], [8.968, 5.538, 23.523], [3.748, 0.109, 20.178], [5.144, 7.686, 18.2], [5.474, 0.276, 23.537], [1.975, 1.534, 21.957], [0.174, 3.919, 18.514], [8.971, 9.315, 22.131], [1.974, 0.276, 23.535], [5.262, 10.362, 18.157], [2.033, 1.308, 19.896], [3.672, 9.171, 18.715], [2.089, 10.431, 18.273], [1.282, 6.725, 10.602], [0.499, 6.334, 14.223], [4.217, 7.806, 15.689], [6.315, 3.0, 12.428], [5.388, 6.562, 16.48], [6.256, 4.99, 12.914], [7.117, 8.996, 18.048], [0.77, 4.324, 14.502], [0.201, 3.307, 16.429], [5.467, 1.364, 16.371], [8.785, 1.574, 16.46], [1.968, 7.908, 18.302], [10.259, 0.36, 17.11], [1.745, 1.375, 16.491], [7.547, 0.22, 16.697], [9.015, 2.408, 18.358], [8.945, 5.04, 18.224], [3.81, 5.393, 19.86], [3.914, 2.957, 16.328], [1.122, 4.94, 11.663], [2.793, 4.319, 14.35], [0.878, 8.25, 12.193]]}, "structure_after_r2SCAN": {"cell_angstrom": [10.5, 10.5, 29.0], "elements": "Si O Si Si Si O O Si O O Si O O O O O Si O Si O O O O Si O Si Si O O O O Si O O O Si Si Si O O O Si Si Si Si O Si O O O O O O Si O O Si O O O O O O O O O Si O O Si O O Hf Hf O O O O Hf O Hf O O O O O O O Hf O O O O Hf Hf O O O Hf Hf O O Hf Hf O O O Hf O O O O O O O Hf Hf O Hf O O O O O O O O Hf O Hf O Hf Hf O O Hf O Hf O Hf O Hf Hf O Yb O O O Ta Yb Yb Yb O Yb Ta O O Yb O O O O O O O O", "tags": "0001010000011000011101010110001101000011101101101010110000110100111010112122212111221112112122221221222122112211222122111122111212112112212211111111111111111111111111", "positions_angstrom": [[4.517, 4.554, 6.026], [3.075, 4.313, 6.72], [4.161, 9.939, 6.044], [5.652, 9.381, 12.168], [8.043, 7.101, 6.109], [4.058, 0.909, 10.096], [4.951, 3.144, 5.37], [3.866, 0.668, 8.524], [1.1, 3.578, 8.386], [8.564, 9.489, 8.475], [5.426, 1.963, 6.387], [10.25, 7.428, 9.406], [3.613, 0.356, 16.04], [9.339, 2.092, 8.115], [1.422, 2.11, 6.279], [8.844, 5.83, 5.513], [1.598, 0.598, 6.86], [3.996, 1.86, 12.499], [3.068, 1.364, 11.297], [6.776, 8.588, 13.039], [9.036, 8.365, 6.171], [3.212, 7.136, 10.06], [6.899, 2.22, 6.952], [8.157, 7.882, 12.562], [2.257, 0.732, 8.338], [4.739, 7.038, 10.563], [9.38, 8.742, 9.723], [7.51, 6.721, 7.607], [4.508, 1.939, 7.741], [8.569, 0.456, 6.218], [6.135, 0.42, 11.961], [5.638, 1.751, 12.798], [5.689, 4.797, 7.133], [3.695, 5.612, 16.73], [2.621, 10.382, 5.824], [6.006, 6.187, 7.905], [9.541, 4.578, 6.228], [8.461, 1.982, 6.733], [9.232, 1.701, 14.587], [5.692, 6.229, 9.476], [1.356, 8.969, 14.659], [9.264, 9.726, 7.008], [3.947, 4.595, 15.47], [0.365, 8.012, 13.795], [1.624, 3.633, 6.833], [10.286, 0.292, 12.6], [10.527, 1.489, 13.632], [5.227, 0.574, 5.572], [5.345, 8.561, 10.801], [0.638, 4.596, 5.969], [5.399, 5.298, 14.979], [5.017, 7.252, 7.185], [10.6, 2.954, 12.837], [0.726, 9.925, 11.611], [9.304, 4.631, 7.862], [4.519, 5.859, 5.035], [5.155, 7.275, 5.558], [0.322, 10.137, 7.052], [4.301, 9.411, 13.082], [2.201, 10.534, 11.665], [6.736, 7.377, 5.174], [8.009, 6.285, 12.617], [4.384, 8.617, 5.137], [4.37, 9.854, 7.683], [8.478, 8.477, 11.061], [9.975, 3.473, 10.349], [0.732, 3.482, 11.387], [8.979, 3.137, 5.711], [10.528, 9.863, 10.184], [10.008, 3.449, 8.747], [1.938, 2.499, 10.961], [4.877, 6.202, 11.931], [3.814, 3.212, 22.384], [2.025, 6.763, 19.756], [9.058, 1.801, 21.899], [3.817, 1.84, 23.858], [2.067, 4.33, 22.082], [9.302, 8.384, 13.644], [0.316, 3.215, 22.379], [5.871, 5.465, 17.969], [5.634, 1.448, 19.805], [1.936, 5.261, 18.372], [5.563, 1.801, 21.898], [3.812, 7.1, 23.829], [7.232, 8.147, 20.082], [0.37, 8.221, 20.221], [7.468, 0.398, 19.628], [2.07, 9.587, 22.07], [5.654, 6.744, 19.8], [5.553, 2.854, 18.396], [7.315, 4.66, 23.902], [0.357, 2.959, 20.226], [3.812, 4.658, 23.904], [0.318, 8.47, 22.35], [5.563, 5.808, 23.468], [9.063, 4.327, 22.087], [9.222, 8.384, 18.264], [3.821, 9.896, 23.888], [9.068, 0.545, 23.476], [0.43, 9.446, 18.5], [5.563, 4.328, 22.092], [0.317, 4.66, 23.897], [7.318, 8.466, 22.354], [3.746, 4.203, 18.392], [0.314, 7.1, 23.822], [5.56, 7.055, 21.876], [3.747, 2.954, 20.231], [9.04, 6.835, 19.697], [5.572, 9.584, 22.073], [2.067, 7.06, 21.872], [2.119, 2.822, 18.268], [7.477, 3.169, 16.552], [7.312, 1.842, 23.86], [0.319, 9.898, 23.888], [0.317, 1.841, 23.849], [9.064, 1.504, 19.937], [3.819, 8.467, 22.352], [7.312, 7.1, 23.831], [7.369, 4.11, 18.488], [3.806, 8.207, 20.255], [0.222, 5.724, 19.992], [7.351, 2.908, 20.248], [9.059, 7.056, 21.873], [7.322, 9.897, 23.893], [7.336, 5.609, 20.007], [7.056, 7.664, 16.361], [0.23, 0.38, 19.918], [2.066, 5.808, 23.461], [5.785, 1.466, 14.376], [7.312, 3.214, 22.385], [1.386, 1.416, 14.458], [3.284, 9.482, 14.689], [9.065, 5.808, 23.463], [3.846, 0.396, 20.123], [5.215, 7.957, 18.147], [5.57, 0.546, 23.477], [2.071, 1.804, 21.897], [0.266, 4.184, 18.493], [9.067, 9.585, 22.071], [2.07, 0.546, 23.474], [5.384, 10.616, 18.153], [2.127, 1.579, 19.86], [3.764, 9.46, 18.661], [2.164, 10.705, 18.272], [1.314, 6.767, 10.615], [0.54, 6.502, 14.228], [4.265, 8.061, 15.616], [6.327, 3.14, 12.403], [5.447, 6.836, 16.42], [6.283, 5.137, 12.882], [7.214, 9.247, 17.993], [0.787, 4.502, 14.361], [0.245, 3.445, 16.369], [5.575, 1.584, 16.362], [8.914, 1.861, 16.443], [2.055, 8.189, 18.272], [10.345, 0.608, 17.146], [1.857, 1.604, 16.485], [7.637, 0.516, 16.72], [9.11, 2.704, 18.344], [9.046, 5.305, 18.192], [3.907, 5.678, 19.803], [4.008, 3.191, 16.334], [1.153, 4.976, 11.758], [2.821, 4.48, 14.376], [0.899, 8.337, 12.182]]}, "run_times": ["melt and quench of 2 cells with the learned potential PET-MAD, 64 runs (166 atoms): 2,061 to 5,567 s each on 4 vCPUs (AMD EPYC, Intel Xeon).", "r²SCAN relaxation in VASP, 128 runs (166 atoms): 935 to 7,889 s each on 16 vCPUs (AMD EPYC, Intel Xeon).", "HSE06 single point in VASP, 4 runs (166 atoms): 1,552 to 1,945 s each on 16 vCPUs (AMD EPYC)."]}